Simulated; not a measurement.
{"material": "amorphous SiO₂/largely crystalline HfO₂ with an oxide layer of 75% Po and 25% In", "family": "dipole layers between amorphous silica and largely crystalline hafnia", "design": {"dopant": "Po", "codopant": "In", "share": 25}, "added_cations_1e14_per_cm2": {"In": 1.81, "Po": 5.44}, "method": "Learned potentials made this structure. NEP89 quenched the two films, and PET-MAD relaxed them, and then, with every mass set to 25 u, melted the middle of the stack at 5000 K, held it at 3200 K for 4.5 ps, cooled it to 1400 K in 9 ps and then to 100 K, and relaxed it. r²SCAN at 500 eV (PAW, Γ point, dipole correction) then relaxed it for up to 12 steps, towards 0.12 eV/Å. Atoms tagged 0 stayed where the potentials put them, and those tagged 2 moved as one body. The undoped stacks' and crystalline oxides' values were calculated beforehand in the DFT code, with the same PAW files. A threshold shift is the vacuum step of a blank, which is the same stack with a layer of HfO₂, less this stack's.", "check_against_measurements": "This method missed its check: for six elements, differences between mean shifts were 0.32 V off, where 0.25 was allowed and predicting no change gives 0.44. That supports a large change's direction, and not its size. The other quantities are unchecked. No measured shift was compared for In. No measured shift was compared for Po.", "limits": "There is no silicon channel, gate metal or fixed charge, and the layer was put at the interface by hand. The potentials have no explicit long-range electrostatics. PET-MAD's energies favour large dipoles more than r²SCAN's do, so it probably exaggerates differences between layers. The slab's free faces can set its gap. The melt's height is fixed by an assumed volume for each oxide, which the added thickness mostly repeats.", "note": "This is one small glass. Its step scatters from glass to glass by 0.6 to 1.2 V, depending on the layer, so only the mean of many is a prediction. A state's shares are as the DFT code divides it among the atoms, and another division would give other shares.", "zero_of_the_shifts": "The blank only adds HfO₂ to HfO₂, which should shift nothing, yet its vacuum step lies 0.26 ± 0.05 V from that of the stack with no layer, for an unknown cause. So the zero of these shifts is unsure by about that much, and those from the blank were mostly more negative than the measured ones.", "threshold_shift_of_all_cells_V": {"mean": -0.716, "standard_error": 0.068, "cells": 125, "mean_from_the_stack_with_no_layer": -0.455}, "r2SCAN": {"vacuum_step_hafnia_less_silica_eV": -0.496, "slab_gap_eV": 2.836, "highest_filled_state_shares": {"O": 0.95, "Si": 0.0, "Hf": 0.03, "Po": 0.01, "In": 0.01}, "lowest_empty_state_shares": {"O": 0.51, "Si": 0.01, "Hf": 0.05, "Po": 0.41, "In": 0.03}, "threshold_shift_V": -1.074, "largest_force_left_eV_per_angstrom": 0.085, "dopants": {"In": {"effective_coordination_number": 3.8, "oxygen_bond_angstrom": 2.056, "share_of_its_oxygens_on_Si": 0.12, "share_of_its_oxygens_on_Hf": 0.75}, "Po": {"effective_coordination_number": 4.24, "oxygen_bond_angstrom": 2.109, "share_of_its_oxygens_on_Si": 0.21, "share_of_its_oxygens_on_Hf": 0.71}}, "Si_O_Si_bridges": 45, "oxygens_on_one_Si": 6, "O_O_bonds": 0}, "structure_from_the_learned_potentials": {"cell_angstrom": [10.5, 10.5, 30.0], "elements": "O Si Si O O Si Si O O Si O O O O O O Si Si O O O O O Si O O O O O Si O O Si Si Si O O O O O Si O Si O O Si O Si O O O O O O Si Si Si O Si O Si O O O O O Si Si Si O O O O O O O Hf O O Hf Hf O Hf O Hf O O Hf O O O Hf O O Hf O Hf O O Hf O O O O Hf O O O Hf Hf O O O Hf O Hf O Hf O O O Hf O Hf O Hf O O O Hf O O Hf O O Hf O Hf O O O Hf O O Po O Po O O O Po O O O O Po In In Po O O O Po O O O O", "tags": "01110110100100100000110011110000010110001101001101000110001101001101100012212112121121211212222111121122221221122221211121122112121112212211212211111111111111111111111", "positions_angstrom": [[3.617, 1.126, 7.6], [10.428, 0.061, 11.656], [7.694, 0.885, 11.91], [7.769, 0.838, 10.276], [2.63, 7.328, 5.774], [7.011, 6.542, 12.257], [2.618, 1.445, 11.639], [6.095, 4.151, 6.011], [0.206, 6.32, 11.02], [1.507, 3.139, 6.396], [9.418, 0.23, 6.228], [1.869, 8.247, 10.143], [2.141, 4.634, 6.157], [0.182, 6.115, 6.219], [6.204, 3.177, 10.424], [10.441, 2.784, 6.064], [6.279, 2.517, 6.201], [1.749, 6.162, 6.55], [7.219, 9.412, 7.079], [8.988, 1.961, 8.15], [3.988, 0.822, 12.232], [9.102, 0.367, 12.55], [2.459, 2.173, 5.5], [8.832, 9.543, 7.18], [6.859, 4.911, 12.378], [3.464, 5.606, 12.201], [6.057, 7.687, 16.24], [4.48, 9.071, 13.536], [9.32, 8.074, 6.784], [2.61, 7.685, 8.869], [4.846, 8.746, 6.54], [6.202, 2.205, 7.8], [6.778, 5.261, 7.001], [7.45, 7.413, 15.369], [9.443, 6.507, 7.155], [10.344, 1.035, 10.348], [7.677, 2.463, 12.316], [1.699, 2.822, 7.991], [9.465, 6.393, 8.787], [7.808, 2.2, 5.749], [0.907, 7.748, 11.333], [5.712, 6.986, 11.404], [3.26, 8.761, 6.317], [1.776, 7.669, 12.656], [5.09, 1.649, 5.484], [9.194, 1.832, 6.526], [2.766, 1.552, 10.042], [4.88, 9.964, 12.231], [9.324, 9.931, 8.679], [8.23, 6.87, 11.234], [3.969, 6.852, 9.183], [2.619, 8.9, 7.795], [6.53, 4.688, 8.501], [10.342, 8.973, 11.45], [7.418, 3.758, 11.378], [3.077, 2.262, 8.627], [6.088, 8.315, 7.447], [6.265, 6.781, 6.956], [9.267, 5.968, 10.357], [1.402, 0.492, 12.23], [3.602, 1.123, 5.969], [2.42, 2.894, 12.306], [8.343, 5.433, 6.656], [1.749, 6.509, 8.157], [6.428, 10.471, 12.344], [7.14, 7.15, 13.747], [5.746, 3.326, 8.878], [9.091, 0.876, 9.339], [5.001, 7.746, 10.193], [5.972, 8.356, 9.079], [3.092, 10.142, 5.467], [4.138, 3.494, 8.728], [1.851, 2.651, 20.883], [0.207, 7.887, 22.51], [0.255, 9.638, 24.465], [1.984, 8.175, 18.789], [1.621, 9.637, 22.99], [3.982, 1.81, 15.988], [7.891, 6.031, 16.149], [6.87, 2.63, 23.008], [8.406, 7.957, 20.453], [5.459, 0.885, 22.52], [5.989, 3.246, 19.424], [9.633, 2.335, 20.111], [9.462, 4.381, 24.1], [2.409, 6.134, 20.887], [8.314, 9.634, 24.53], [8.794, 4.321, 20.545], [3.25, 9.092, 16.381], [7.981, 4.38, 22.721], [7.272, 2.672, 20.933], [6.87, 6.131, 23.008], [3.057, 9.635, 24.524], [8.316, 6.134, 24.53], [1.621, 2.636, 22.987], [4.254, 9.709, 20.559], [3.05, 7.983, 20.422], [3.807, 0.538, 18.41], [9.966, 4.178, 14.687], [6.873, 9.632, 23.004], [9.449, 9.794, 20.724], [1.775, 9.622, 20.835], [5.5, 2.63, 24.48], [5.454, 4.38, 22.522], [1.62, 6.137, 22.99], [2.736, 7.887, 22.706], [10.461, 4.726, 19.643], [7.985, 7.882, 22.716], [9.46, 7.883, 24.1], [3.177, 4.275, 20.458], [7.554, 4.457, 19.004], [5.456, 7.876, 22.521], [8.315, 2.63, 24.533], [9.462, 0.884, 24.099], [5.501, 6.128, 24.481], [0.281, 9.422, 19.147], [0.205, 4.385, 22.508], [2.935, 0.956, 20.319], [7.093, 7.826, 18.878], [2.515, 7.093, 15.017], [0.257, 2.636, 24.465], [3.424, 3.761, 16.757], [0.543, 9.519, 17.067], [4.203, 4.384, 24.102], [5.5, 9.632, 24.471], [0.502, 3.043, 18.734], [7.896, 6.12, 21.038], [2.738, 0.884, 22.704], [1.358, 0.951, 18.894], [4.203, 7.883, 24.102], [5.372, 3.448, 17.436], [4.525, 7.639, 18.898], [8.313, 0.877, 20.113], [2.734, 4.389, 22.706], [0.256, 6.134, 24.466], [9.149, 10.319, 16.302], [0.209, 0.89, 22.508], [4.205, 0.883, 24.1], [10.38, 0.978, 15.232], [4.325, 2.467, 20.397], [7.987, 0.883, 22.713], [2.417, 7.129, 17.031], [3.058, 2.635, 24.517], [3.058, 6.137, 24.521], [2.515, 8.837, 14.163], [7.45, 0.686, 15.906], [2.362, 0.392, 16.916], [8.567, 8.566, 15.522], [1.53, 2.846, 16.611], [8.706, 4.415, 10.581], [5.642, 9.522, 19.03], [2.515, 3.85, 18.611], [4.894, 4.957, 19.719], [4.446, 9.115, 10.909], [0.895, 6.004, 16.98], [4.034, 4.054, 13.081], [9.64, 5.072, 16.579], [5.892, 1.533, 16.708], [5.962, 6.274, 17.849], [2.894, 4.164, 14.815], [6.974, 9.644, 20.702], [6.604, 1.287, 18.817], [0.799, 2.747, 14.648], [3.905, 5.762, 17.053], [9.858, 7.698, 19.232], [9.054, 0.062, 18.349], [9.594, 3.239, 17.44]]}, "structure_after_r2SCAN": {"cell_angstrom": [10.5, 10.5, 30.0], "elements": "O Si Si O O Si Si O O Si O O O O O O Si Si O O O O O Si O O O O O Si O O Si Si Si O O O O O Si O Si O O Si O Si O O O O O O Si Si Si O Si O Si O O O O O Si Si Si O O O O O O O Hf O O Hf Hf O Hf O Hf O O Hf O O O Hf O O Hf O Hf O O Hf O O O O Hf O O O Hf Hf O O O Hf O Hf O Hf O O O Hf O Hf O Hf O O O Hf O O Hf O O Hf O Hf O O O Hf O O Po O Po O O O Po O O O O Po In In Po O O O Po O O O O", "tags": "01110110100100100000110011110000010110001101001101000110001101001101100012212112121121211212222111121122221221122221211121122112121112212211212211111111111111111111111", "positions_angstrom": [[3.617, 1.126, 7.6], [10.468, 0.066, 11.578], [7.751, 0.892, 11.9], [7.795, 0.856, 10.269], [2.63, 7.328, 5.774], [6.957, 6.515, 12.248], [2.666, 1.432, 11.633], [6.095, 4.151, 6.011], [0.147, 6.34, 11.051], [1.507, 3.139, 6.396], [9.418, 0.23, 6.228], [1.954, 8.154, 10.233], [2.141, 4.634, 6.157], [0.182, 6.115, 6.219], [6.196, 3.168, 10.425], [10.441, 2.784, 6.064], [6.279, 2.517, 6.201], [1.749, 6.162, 6.55], [7.219, 9.412, 7.079], [8.988, 1.961, 8.15], [4.019, 0.804, 12.258], [9.167, 0.371, 12.515], [2.459, 2.173, 5.5], [8.832, 9.543, 7.18], [6.828, 4.886, 12.372], [2.948, 5.765, 12.012], [5.884, 7.608, 16.205], [4.626, 9.026, 13.492], [9.32, 8.074, 6.784], [2.61, 7.685, 8.869], [4.846, 8.746, 6.54], [6.202, 2.205, 7.8], [6.778, 5.261, 7.001], [7.285, 7.374, 15.375], [9.443, 6.507, 7.155], [10.369, 1.092, 10.311], [7.722, 2.466, 12.311], [1.699, 2.822, 7.991], [9.465, 6.393, 8.787], [7.808, 2.2, 5.749], [0.855, 7.768, 11.356], [5.629, 6.908, 11.397], [3.26, 8.761, 6.317], [1.421, 7.884, 12.828], [5.09, 1.649, 5.484], [9.194, 1.832, 6.526], [2.818, 1.527, 10.034], [4.949, 9.97, 12.213], [9.324, 9.931, 8.679], [8.155, 6.867, 11.208], [3.969, 6.852, 9.183], [2.619, 8.9, 7.795], [6.53, 4.688, 8.501], [10.31, 9.019, 11.203], [7.412, 3.75, 11.376], [3.077, 2.262, 8.627], [6.088, 8.315, 7.447], [6.265, 6.781, 6.956], [9.233, 5.979, 10.356], [1.436, 0.47, 12.175], [3.602, 1.123, 5.969], [2.431, 2.895, 12.252], [8.343, 5.433, 6.656], [1.749, 6.509, 8.157], [6.488, 10.478, 12.317], [7.044, 7.105, 13.738], [5.746, 3.326, 8.878], [9.107, 0.881, 9.328], [4.99, 7.742, 10.185], [5.972, 8.356, 9.079], [3.092, 10.142, 5.467], [4.138, 3.494, 8.728], [1.675, 2.601, 20.776], [-0.004, 7.823, 22.407], [0.045, 9.574, 24.362], [1.813, 8.104, 18.676], [1.411, 9.572, 22.887], [3.837, 1.728, 15.942], [7.786, 6.019, 16.162], [6.66, 2.565, 22.906], [8.236, 7.91, 20.372], [5.248, 0.82, 22.417], [5.807, 3.152, 19.333], [9.456, 2.284, 19.997], [9.251, 4.316, 23.998], [2.257, 6.067, 20.778], [8.103, 9.57, 24.427], [8.623, 4.256, 20.467], [3.121, 9.119, 16.36], [7.771, 4.315, 22.619], [7.09, 2.592, 20.823], [6.659, 6.066, 22.905], [2.846, 9.57, 24.422], [8.105, 6.07, 24.427], [1.41, 2.571, 22.884], [4.105, 9.636, 20.492], [2.879, 7.918, 20.319], [3.614, 0.45, 18.38], [9.792, 4.183, 14.624], [6.663, 9.567, 22.901], [9.302, 9.742, 20.606], [1.597, 9.55, 20.722], [5.289, 2.566, 24.378], [5.244, 4.315, 22.419], [1.409, 6.072, 22.887], [2.526, 7.822, 22.603], [10.284, 4.688, 19.542], [7.774, 7.817, 22.614], [9.25, 7.818, 23.997], [3.022, 4.211, 20.38], [7.362, 4.402, 18.928], [5.245, 7.811, 22.418], [8.104, 2.565, 24.431], [9.252, 0.819, 23.996], [5.29, 6.064, 24.378], [0.117, 9.344, 19.025], [-0.006, 4.321, 22.406], [2.752, 0.888, 20.261], [6.875, 7.749, 18.866], [2.839, 7.065, 14.903], [0.047, 2.571, 24.363], [3.285, 3.731, 16.643], [0.398, 9.528, 16.956], [3.993, 4.319, 23.999], [5.289, 9.568, 24.368], [0.346, 3.003, 18.66], [7.774, 6.062, 20.947], [2.528, 0.82, 22.601], [1.18, 0.915, 18.809], [3.993, 7.818, 23.999], [5.245, 3.408, 17.325], [4.326, 7.556, 18.801], [8.151, 0.809, 20.025], [2.524, 4.324, 22.603], [0.046, 6.07, 24.364], [9.014, 10.309, 16.216], [-0.001, 0.825, 22.405], [3.994, 0.818, 23.998], [10.278, 0.97, 15.156], [4.156, 2.397, 20.315], [7.776, 0.818, 22.611], [2.433, 7.116, 16.933], [2.847, 2.571, 24.414], [2.847, 6.073, 24.419], [2.679, 8.829, 14.149], [7.379, 0.776, 15.728], [2.195, 0.403, 16.868], [8.359, 8.566, 15.511], [1.402, 2.823, 16.449], [8.688, 4.422, 10.576], [5.451, 9.48, 18.955], [2.37, 3.777, 18.514], [4.743, 4.888, 19.609], [4.49, 9.137, 10.892], [0.899, 6.013, 16.745], [3.791, 4.35, 12.901], [9.579, 5.103, 16.529], [5.798, 1.535, 16.564], [5.832, 6.182, 17.848], [2.853, 4.179, 14.693], [6.801, 9.61, 20.612], [6.404, 1.18, 18.697], [0.588, 2.737, 14.557], [3.816, 5.668, 16.995], [9.652, 7.647, 19.097], [8.856, 0.008, 18.24], [9.478, 3.231, 17.323]]}, "run_times": ["melt and quench of 2 cells with the learned potential PET-MAD, 64 runs (167 atoms): 2,156 to 4,934 s each on 4 vCPUs (AMD EPYC, Intel Xeon).", "r²SCAN relaxation, 125 runs (167 atoms): 555 to 2,486 s each on 16 vCPUs (AMD EPYC, Intel Xeon).", "HSE06 single point, 4 runs (167 atoms): 668 to 1,699 s each on 16 vCPUs (AMD EPYC, Intel Xeon)."]}